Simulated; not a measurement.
{"formula": "KSrMnO4", "space_group": "P2_12_12_1", "property": "refractive index and optical absorption", "method": {"name": "r²SCAN+U by independent particles, moved to HSE06's gap, without excitons, local fields, phonons or spin–orbit coupling", "program": "dft", "known_error": "We have no test on magnets, and in our tests on 54 other crystals with direct gaps over 1.2 eV, it missed the refractive index measured below the gap by 3% on average."}, "notes": ["In a magnet one shift for all transitions is crude, and those within an ion's own shell, which colour many such crystals, are missing.", "The onsets share the error of HSE06's gap. In our tests on 44 magnetic insulators of 3d metals, HSE06 missed the measured gap, mostly an edge of absorption, by 0.7 eV on average, and was usually too wide.", "Coordinates of k are in the reciprocal axes of the conventional cell.", "The remaining notes are on the crystal's structure and ground state.", "In our tests on oxides, the gap in r²SCAN with a U missed measured ones by 0.5 eV on average, and was about as often too wide as too narrow.", "r²SCAN+U can choose the wrong magnetic order, or give one to a crystal that really has none."], "caution": "The crystal's structure or ground state is in some doubt; see the notes after the results.", "structure": {"cell": {"a": 5.767, "b": 7.433, "c": 9.867}, "sites": [["K", "4a", 0.0132, 0.0934, 0.0793], ["Sr", "4a", 0.0203, 0.2512, 0.6965], ["Mn", "4a", 0.0147, 0.5244, 0.0836], ["O", "4a", 0.0074, 0.4335, 0.9261], ["O", "4a", 0.0687, 0.7455, 0.0657], ["O", "4a", 0.2353, 0.9823, 0.3328], ["O", "4a", 0.245, 0.4432, 0.1702]], "relaxed_in": "r²SCAN+U (U = 1.7 eV on Mn)", "starting_structure": "a calculated one from the Open Quantum Materials Database"}, "values": {"refractive_index_at_long_wavelengths": 1.9, "electronic_permittivity": 3.6, "refractive_index_at_589_nm": 1.96, "refractive_index_at_589_nm_by_polarisation": {"along a": 1.97, "along b": 1.94, "along c": 1.96}, "birefringence_at_long_wavelengths": 0.021, "birefringence_at_589_nm": 0.028, "abbe_number": 20, "onset_of_direct_absorption_at_1_per_μm_eV": 3.5, "onset_above_band_gap_eV": 0.08, "onset_of_direct_absorption_at_10_per_μm_eV": 3.74, "direct_absorption_at_589_nm_per_μm": 0, "efficiency_of_an_ideal_solar_cell_0.5_μm_thick_by_direct_absorption_percent": 1.2}, "ground_state": {"method": "r²SCAN+U", "program": "dft", "energy_above_hull_meV_per_atom": 0, "magnetic_order": "ferromagnetic", "kind_of_order_is_decided_in_this_method": false}, "notes_on_the_results": {"notes": ["Every transition is moved up by 1.41 eV, which makes the least direct gap 3.50 eV, as in HSE06. The band gap in HSE06 is 3.42 eV, and without phonons nothing is absorbed between the two.", "The transition across r²SCAN+U's least direct gap, at a point near k = (0.46, 0, 0.17), is weak: its Kane energy 2|p|²/m is 0.12 eV, as a mean over polarisations (0.26 along a, 0.07 along b and 0.01 along c). Several states lie at each end, and the Kane energy is summed over those at one end. The first transition at that point whose mean Kane energy is 1 eV or more lies 2.31 eV higher.", "The polarisations' onsets lie close together: their spread, from where one reaches 1 per μm to where all do, is 0.03 eV.", "Up to 10 eV, the mean ε₂, smoothed by 0.1 eV, has 5 peaks, of which the lowest in energy and the most prominent are 1.6 at 3.9 eV, 4.2 at 6.4 eV, 4.5 at 7.7 eV and 4.8 at 8.7 eV.", "The remaining notes are on the crystal's structure and ground state.", "The magnetic order is undecided, since the lowest states are too close to rank with confidence.", "The gap depends on the order: in r²SCAN+U and on the same k-points, another state, with opposed spins and no net moment, has a gap that is 0.16 eV wider."]}, "run_times": {"this_property": ["HSE06 single point with band energies (28 atoms, 24 k-points, bands at 6 k-points, spin-polarised): 80 s on 16 vCPUs (AMD EPYC).", "r²SCAN+U single point with independent-particle optics (28 atoms, 90 k-points, 45-point k-mesh for the optics, 249 bands, k·p interpolation between the k-points, spin-polarised): 3.6 min on 16 vCPUs (Intel Xeon).", "r²SCAN+U single point with independent-particle optics (28 atoms, 90 k-points, 1 k-point for the optics, 81 empty bands, spin-polarised): 2.4 min on 16 vCPUs (Intel Xeon).", "Together these used 1.9 vCPU-hours."]}}